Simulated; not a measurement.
{"formula": "SnSe2", "space_group": "P-3m1", "property": "relaxed structure and ground state", "method": {"name": "PBEsol", "program": "VASP 6.6.1", "in_general": "The crystal is relaxed with density functional theory in VASP, a plane-wave PAW code, using PBEsol, a GGA functional, with spin. DFT starts from a learned potential's guess (PET-MAD or PET-OMat) where that lies near the starting structure, and from the starting structure too where the guess goes far. A few collinear magnetic orders are tried wherever a moment survives, and the relaxation keeps the starting symmetry unless such an order lowers it. All this is at 0 K, for perfectly ordered crystals, without zero-point energy, spin–orbit coupling, a Hubbard U or long-range dispersion forces. VASP gives the energies, forces and stresses, and our own optimiser moves the atoms and the cell, with the stress corrected for the finite cutoff."}, "structure": {"cell": {"a": 3.819, "c": 6.149}, "sites": [["Sn", "1a", 0, 0, 0], ["Se", "2d", "1/3", "2/3", 0.2581]], "relaxed_in": "PBEsol", "starting_structure": "a measured one from the Crystallography Open Database", "before_relaxation": {"space_group": "P-3m1", "cell": {"a": 3.811, "c": 6.136}, "sites": [["Sn", "1a", 0, 0, 0], ["Se", "2d", "1/3", "2/3", 0.249]]}}, "values": {"volume_Å3_per_atom": 25.89, "density_g_per_cm3": 5.91, "formation_energy_eV_per_atom": -0.339, "band_gap_eV": 0.46, "least_direct_gap_eV": 0.96, "magnetic_order": "none"}, "measured": ["Measured at an unlisted temperature: a = 3.811 Å and c = 6.136 Å (Liu and Chang, Journal of Alloys and Compounds, 1992; COD 1548807). The relaxed volume is 0.6% larger. In the measured cell, the relaxed fractional coordinates put every atom within 0.06 Å of its measured place."], "notes_on_the_results": {"notes": ["Relaxed SnSe₂: space group P-3m1, 3 atoms in the primitive cell, 25.89 Å³ per atom, 5.91 g/cm³", "Neighbours: Sn has 6 Se at 2.72 Å [SnSe₆ octahedron]. Se has 3 Sn at 2.72 Å. The shortest Sn–Sn distance is 3.82 Å.", "The strongest bonds, judged by their lengths, form layers, and the shortest contact between those is Se–Se at 3.70 Å.", "Formation energy: −0.339 eV per atom, from white Sn (space group I4_1/amd; PBEsol puts this form 30 meV per atom lower than grey Sn) and trigonal Se (space group P3_121).", "Magnetism: no moments survive from a start with parallel spins.", "Band gap (PBEsol): 0.46 eV, indirect, from a point near k = (0.08, 0.08, 0) to a point near k = (0, 0.47, 0.34). The least direct gap is 0.96 eV, at Γ. Here k is in the reciprocal axes of the conventional cell."]}, "run_times": {"this_calculation": ["VASP, PBEsol single point (3 atoms, 75 k-points, spin-polarised, light settings): 9 s on 16 vCPUs (Intel Xeon).", "The learned potential PET-OMat, finite-difference Hessian to precondition DFT's relaxation, 2 runs (3 atoms): 9 to 10 s each on 4 vCPUs.", "VASP, PBEsol relaxation, 2 runs (3 atoms): 22 s (288 k-points, 3 steps) and 28 s (144 k-points, 5 steps) on 16 vCPUs (Intel Xeon).", "VASP, PBEsol single point with band energies (3 atoms, 288 k-points, bands at 243 k-points): 22 s on 16 vCPUs (Intel Xeon).", "Together these used 23 vCPU-minutes."]}}